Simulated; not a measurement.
{"formula": "LaScFe2Ge2C", "space_group": "Cm", "property": "orbital make-up of the electronic states", "method": {"name": "r²SCAN, with Löwdin's projections of the states", "program": "our DFT code", "known_error": "In our tests on 61 crystals, our DFT code and VASP agreed within 0.05 eV on a centre and 1 point on a share nine times in ten, but another choice of orbitals often changes a share by 10 to 60% of itself, and typically moves a centre by 0.1 eV, or by 0.3 for an early metal's d and 0.7 for a metal's p."}, "notes": ["Our DFT code projects the states on free atoms' orbitals, made orthogonal by Löwdin's method, and our own script averages over energy, so counts and shares are approximate.", "A shell's centre is the mean energy of the middle 80% of its filled states, over all its element's atoms, and its marks are the means around their 10% and 90% points. Its count includes its share of the bonds, so a formally empty shell has one too.", "Energies are from the Fermi level, and states are counted down to −12 eV, or −17 for La 5d, Sc 3d, Ge 4s, Ge 4p and C 2p. A shell may have gaps between its marks, so its centre is a mean and needn't be a level. Weight in a distant band can pull a mark far out, and the centre too.", "Densities of states are of both spins, and are converged to about 5%, except beside narrow peaks and in dips. Those at the Fermi level are averaged over about 0.1 eV, so beside a steep edge they take in its tail.", "The rest of the states lies in shells that aren't named, such as most elements' outer s, or in no orbital, as between the atoms. Most metals' empty p shells aren't projected on, so their neighbours' counts and shares take in part of that weight.", "The d shells of La and Sc are wide enough to take in part of the neighbours' states, so their weight in the filled states and at the Fermi level can be too high.", "The f shell of La is empty in the free atom, so its count is mixed in from other states, and its weight in the filled states and at the Fermi level depends much on the projection.", "The remaining notes are on the crystal's structure and ground state.", "r²SCAN puts the magnetic metals Cr, Fe and Co too low in energy beside many of their compounds, so one that has been made can seem unstable, most of all where that element is among its competing phases.", "r²SCAN can give a metal moments that are too large, or that the real one lacks, and can choose the wrong order."], "caution": "The crystal's structure or ground state is in some doubt; see the notes after the results.", "values": {"filled_shells": {"La 5d": {"electrons_per_atom": 2.3, "centre_eV": null, "lower_mark_eV": null, "upper_mark_eV": -0.6}, "La 4f": {"electrons_per_atom": 0.2, "centre_eV": -2.06, "lower_mark_eV": -5.9, "upper_mark_eV": -0.4}, "Sc 3d": {"electrons_per_atom": 1.7, "centre_eV": -2.15, "lower_mark_eV": null, "upper_mark_eV": -0.5}, "Fe 3d": {"electrons_per_atom": 6.7, "centre_eV": -2.64, "lower_mark_eV": -4.5, "upper_mark_eV": -0.7}, "Ge 4s": {"electrons_per_atom": 1.4, "centre_eV": -8.97, "lower_mark_eV": -10.2, "upper_mark_eV": -5.4}, "Ge 4p": {"electrons_per_atom": 3.1, "centre_eV": -3.01, "lower_mark_eV": -6.0, "upper_mark_eV": -1.0}, "C 2p": {"electrons_per_atom": 3.4, "centre_eV": -3.56, "lower_mark_eV": -5.0, "upper_mark_eV": -1.4}}, "states_at_the_fermi_level_per_eV_per_atom": 0.24, "mean_states_per_eV_per_atom_in_ranges_from_the_fermi_level": {"−1.5 to 0 eV": 0.66, "−0.3 to 0 eV": 0.26, "0 to 0.3 eV": 0.47, "0 to 1.5 eV": 0.62}, "shares_at_the_fermi_level_percent": {"Fe 3d": 43, "Sc 3d": 19, "La 5d": 16, "Ge 4p": 10, "C 2p": 2, "La 4f": 2, "Ge 4s": 1, "the rest": 7}, "states_at_the_fermi_level_per_eV_per_atom_of_its_element": {"La 5d": 0.27, "La 4f": 0.033, "Sc 3d": 0.31, "Fe 3d": 0.35, "Ge 4s": 0.009, "Ge 4p": 0.082, "C 2p": 0.041}}, "structure": {"cell": {"a": 11.007, "b": 3.999, "c": 7.017, "beta": 129.9}, "sites": [["La", "2a", 0, 0, 0], ["Sc", "2a", 0.1125, 0, 0.5717], ["Fe", "2a", 0.3704, 0, 0.211], ["Fe", "2a", 0.7608, 0, 0.3903], ["Ge", "2a", 0.4035, 0, 0.5843], ["Ge", "2a", 0.7205, 0, -0.0041], ["C", "2a", 0.5738, 0, 0.3312]], "relaxed_in": "r²SCAN", "starting_structure": "a calculated one from the Open Quantum Materials Database"}, "ground_state": {"method": "r²SCAN", "program": "our DFT code", "energy_above_hull_meV_per_atom": 92, "magnetic_order": "antiferromagnetic"}, "notes_on_the_results": {"notes": ["Part of La 5d lies far down, among the s bands, which pull its lower mark down to −9.0 eV, and can pull its centre too, which comes out at −3.00 eV, so neither is given as a value.", "Part of Sc 3d lies far down, among the s bands, which pull its lower mark down to −7.1 eV, so that isn't given as a value.", "Within 1.5 eV of the Fermi level the density of states, per eV and atom and averaged over about 0.1 eV, is highest (0.96) at −1.15 eV. Within 1.5 eV of the Fermi level it is lowest (0.21) at −0.05 eV.", "The remaining notes are on the crystal's structure and ground state.", "In its magnetic order, a distortion strains the crystal by up to 0.2% and shifts atoms by up to 0.02 Å, which is averaged out in the structure that is given."]}, "run_times": {"this_property": ["Our DFT code, r²SCAN single point with density of states (14 atoms, 245 k-points, 1,296-point k-mesh for the density of states, spin-polarised): 5.2 min on 16 vCPUs (AMD EPYC)."]}}